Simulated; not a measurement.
{"formula": "BiNiTaO6", "space_group": "P4_2nm", "property": "electric field gradients and quadrupole couplings", "method": {"name": "r²SCAN+U (U = 2.4 eV on Ni)", "program": "our DFT code", "known_error": "In our tests on 74 crystals, none a known magnet or with a U, 83 quadrupole couplings lay typically 10% from the measured ones, but small ones can be far off, and in four salts with nearly degenerate d orbitals Fe's Mössbauer splittings were mostly 1.6 to 3 times too large."}, "notes": ["The gradients are for atoms at rest. Vzz is the tensor's principal value of largest size. A coupling is the size of eQVzz/h, for the isotope's tabulated quadrupole moment Q (Stone, IAEA, INDC(NDS)-0833, 2021, and for Bi arXiv:2503.19488). A site's number counts its element's sites in the structure's order. The gradients are calculated with harder PAW data than usual, which can change the gradients at elements other than Bi by about a tenth.", "Spin–orbit coupling is left out, which can move the gradients at and beside Bi and Ta. In our tests it moved some heavy elements' by next to nothing, and Bi's in Bi₂Se₃ by over half.", "The gradient at Ni is less sure than the known error says. In our repeats of gradients over 0.3 × 10²¹ V/m² that passed our other checks, our DFT code's and VASP's sizes differed by over a quarter at 17 of 48 sites of Ni and 12 of 44 of Ir, against 4% of all others.", "The gradients are those of the magnetic state, whose order, uneven filling of the orbitals or slight distortion can give a site a gradient or an asymmetry that the structure's symmetry forbids. Where it makes a site's atoms differ, the largest is given. An NQR line leaves out the hyperfine field of that order, which would split it.", "The remaining notes are on the crystal's structure and ground state.", "In our tests on oxides of divalent Mn or Ni, the gap in r²SCAN with a U was mostly too narrow, by up to 1.8 eV.", "r²SCAN+U can choose the wrong magnetic order, or give one to a crystal that really has none."], "caution": "Some of these results are doubtful; see the notes after them.", "values": {"sites": {"Bi": {"Vzz_1e21_V_per_m2": -9.52, "asymmetry": 0.24, "Vzz_axis": "along c", "isotope": "209Bi", "quadrupole_coupling_size_MHz": 97.1, "highest_NQR_line_MHz": 16.1}, "Ni": {"Vzz_1e21_V_per_m2": -1.59, "asymmetry": 0.5, "isotope": "61Ni", "quadrupole_coupling_size_MHz": 6.21, "highest_NQR_line_MHz": 3.23}, "Ta": {"Vzz_1e21_V_per_m2": -11.7, "asymmetry": 0.63, "isotope": "181Ta", "quadrupole_coupling_size_MHz": 895, "highest_NQR_line_MHz": 184}, "O1": {"Vzz_1e21_V_per_m2": 8.31, "asymmetry": 0.64, "isotope": "17O", "quadrupole_coupling_size_MHz": 5.14, "highest_NQR_line_MHz": 1.44}, "O2": {"Vzz_1e21_V_per_m2": 8.59, "asymmetry": 0.74, "isotope": "17O", "quadrupole_coupling_size_MHz": 5.32, "highest_NQR_line_MHz": 1.47}, "O3": {"Vzz_1e21_V_per_m2": 9.25, "asymmetry": 0.86, "isotope": "17O", "quadrupole_coupling_size_MHz": 5.73, "highest_NQR_line_MHz": 1.55}}}, "structure": {"cell": {"a": 4.785, "c": 9.419}, "sites": [["Bi", "2a", 0, 0, 0], ["Ni", "2a", 0, 0, 0.3305], ["Ta", "2a", 0, 0, 0.6623], ["O", "4c", 0.1908, 0.1908, 0.5063], ["O", "4c", 0.1938, 0.1938, 0.8244], ["O", "4c", 0.2036, 0.2036, 0.1674]], "relaxed_in": "r²SCAN+U (U = 2.4 eV on Ni)", "starting_structure": "a calculated one from the Alexandria database"}, "ground_state": {"method": "r²SCAN+U", "program": "our DFT code", "energy_above_hull_meV_per_atom": 60, "magnetic_order": "antiferromagnetic"}, "notes_on_the_results": {"notes": ["By Löwdin's projections, Bi's p orbital along the axis of Vzz holds 0.55 electrons, and the two across it 0.54 each on average. These counts move charge from anions to cations, so they compare only between sites with like neighbours, and to about 0.03 electron. In our tests an imbalance of under 0.2 electron followed the gradient poorly.", "Where the asymmetry is near 1, Vzz's sign and axis say little."]}, "run_times": {"this_property": ["Our DFT code, r²SCAN+U single point with electric field gradients (36 atoms, 96 k-points, spin-polarised, 800 eV cutoff): 6.5 min on 16 vCPUs (AMD EPYC).", "Our DFT code, r²SCAN+U single point (36 atoms, 96 k-points, spin-polarised): 2.3 min on 16 vCPUs (AMD EPYC).", "Together these used 2.3 vCPU-hours."]}}